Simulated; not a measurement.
{"formula": "BiVO4", "space_group": "I4_1/a", "property": "core-level shift in X-ray photoemission", "of": {"line": "O 1s", "reference": "IrO₂, in space group 136"}, "method": {"name": "r²SCAN without spin–orbit coupling, with a core electron taken out of one atom in a supercell of 72 atoms, and the valence electrons relaxed (ΔSCF). Our own script subtracts the reference crystal's result", "program": "VASP 6.6.1, with our DFT code and pydefect 0.10.1 for a charged supercell's images", "known_error": "In our tests on 16 lines of oxides with a gap, 11 shifts were 0.4 to 1.5 eV above the measured ones, by 1.1 on average, and the others, which were Ti's and those of the narrow-gap Bi₂O₂Se, were up to 0.8 below them."}, "notes": ["The hole leaves the supercell charged. The screening part includes a correction of +0.33 eV for its periodic images, with the electrons' permittivity of 5.8 to 6.8 that our DFT code gives in r²SCAN.", "Counted from the valence band's top, as the known error's measurements of such crystals are too, a shift tells as much of that top as of the atom's charge. Counted from the Fermi level, as most spectra are, the line would lie higher by up to that top's real distance from the conduction band. The top is r²SCAN's, whose error differs between kinds of state, so a small shift between two crystals with unlike tops may be the functional's.", "A positive shift is a higher binding energy than the reference's. The initial-state part is from the level's depth in the ground state, and the screening part is positive where the hole is screened less well than in the reference. Satellites, vibrations and surfaces are left out.", "The level's depth is from the crystal's own cell, and the screening part from two runs of the supercell with the same settings, with the hole and without. There the hole's atom is a species of its own, and the others may have softer PAW files.", "The reference was calculated at its measured structure.", "The remaining notes are on the crystal's structure and ground state.", "With spin–orbit coupling a gap in r²SCAN is usually too narrow, so it needn't be nearer the real one than the gap without."], "values": {"binding_energy_from_the_valence_band_top_eV": 528.12, "binding_energy_shift_eV": -1.88, "initial_state_part_eV": -2.66, "screening_part_eV": 0.78, "counted_from": "the valence band's top", "reference_counted_from": "the Fermi level"}, "structure": {"origin_choice": 2, "cell": {"a": 5.121, "c": 11.621}, "sites": [["Bi", "4a", 0, 0.25, 0.125], ["V", "4b", 0, 0.25, 0.625], ["O", "16f", 0.1391, 0.0011, 0.7037]], "relaxed_in": "r²SCAN", "starting_structure": "a calculated one from the Materials Project"}, "ground_state": {"method": "r²SCAN", "program": "our DFT code", "energy_above_hull_meV_per_atom": 0, "magnetic_order": "none"}, "notes_on_the_results": {"notes": ["The remaining notes are on the crystal's structure and ground state.", "The crystal's relaxation began in space group C2/c with 12 atoms in the primitive cell, and ended within 0.03 Å of the higher symmetry of space group I4_1/a.", "Without spin–orbit coupling, a wide gap in r²SCAN of an oxide of Bi is typically within about 10% of the measured edge of absorption."]}, "run_times": {"this_property": ["Our DFT code, r²SCAN DFPT permittivity and Born charges with their ground state (12 atoms, 128 k-points, 128-point k-mesh for the density and further k-points of its own for the field's response): 19 s on 16 vCPUs (AMD EPYC).", "pydefect, image-charge correction: 2 s on 4 vCPUs (AMD EPYC).", "Its runs, timed or not, include those on its reference."]}}